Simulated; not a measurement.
{"formula": "Ca5Ag3", "space_group": "P6_3/mcm", "property": "optical response and colour of a metal", "method": {"name": "r²SCAN", "program": "dft", "known_error": "In our tests on 21 metals, its reflectance near 633 nm missed the measured one by 4 percentage points in the median, but by 19 to 28 in copper, TiN and AuAl₂, and in an earlier test by 38 in VN."}, "notes": ["The spectrum is that of independent particles, without local fields or spin–orbit coupling. The free electrons' damping isn't calculated, but taken as 0.1 eV. The transitions between bands are smeared by 0.1 eV, and their lifetimes, which would smooth peaks and dips, are left out.", "A reflectance is a flat surface's at normal incidence, and the colour is that of its mirror reflection in daylight. They and ε are means over polarisations. The film is free-standing and has that mean ε, and the sunlight is AM1.5G. The sphere is far smaller than the wavelength, and a value for a range is a mean over photon energy.", "r²SCAN puts the filled d bands of Ag too high, so any transitions from them begin too low, in a true metal by some tenths of an eV.", "The lowest plasmon is taken as the first energy at which ε₁ rises through zero with an ε₂ under 2, or under 5 if that zero is sharp. The strongest peak of energy loss can lie far higher."], "values": {"unscreened_plasma_energy_of_free_electrons_eV": 3.25, "least_unscreened_plasma_energy_over_polarisations_eV": 3.17, "polarisation_of_plasmon_and_onset": "none, as they are those of the mean ε", "lowest_plasmon_eV": 4.44, "interband_onset_eV": null, "width_of_clear_window_above_plasmon_eV": 0.0, "reflectance_percent": {"450 nm": 70, "550 nm": 78, "633 nm": 81, "650 nm": 80}, "permittivity_at_633_nm": {"ε1": -13, "ε2": 6.0}, "interband_ε2": {"0.5 eV": 77, "0.75 eV": 47, "1 eV": 39, "1.25 eV": 26, "1.5 eV": 14, "2 eV": 5.4, "3 eV": 2.2, "5 eV": 2.2}, "plasmonic_quality_−ε1/ε2_at_633_nm": 2.1, "colour_CIELAB": {"L*": 91, "a*": 0, "b*": 7, "C*": 7}, "sunlight_absorbed_by_an_opaque_piece_percent": 24, "daylight_through_a_10_nm_film_percent": 54, "width_of_hyperbolic_range_eV": 0.0, "absorption_of_a_small_sphere_in_water_um2_per_um3": {"400 to 700 nm": 58, "700 to 1350 nm": 3.7}, "mean_interband_ε2_from_800_to_2500_nm": 38}, "structure": {"cell": {"a": 9.045, "c": 6.703}, "sites": [["Ca", "4d", "1/3", "2/3", 0], ["Ca", "6g", 0.255, 0, 0.25], ["Ag", "6g", 0.606, 0, 0.25]], "relaxed_in": "r²SCAN", "starting_structure": "a calculated one from the Alexandria database"}, "ground_state": {"method": "r²SCAN", "program": "dft", "energy_above_hull_meV_per_atom": 34, "magnetic_order": "none"}, "notes_on_the_results": {"notes": ["The free electrons' plasma energy is 3.25 eV (3.2 across c and 3.4 along c). With the transitions between bands, the lowest plasmon lies at 4.44 eV, where the mean ε₁ rises through zero and ε₂, with the free electrons' part, is 1.7. By axis, the lowest plasmons are: 4.45 eV across c and 4.37 eV along c.", "Up to 8 eV, the mean ε₂ of the transitions between bands has a local peak of 3.9 at 5.5 eV. It is already over 1 at 0.3 eV, the lowest energy that is looked at, so no onset is given. It is over 1 at the plasmon, so no clear window, in which it would stay under 1, opens there.", "Between 0.5 and 5 eV, a small sphere of it in water absorbs with its most prominent peak at 3.01 eV, where its cross-section for each volume is 140 μm² per μm³ and ε is −3.6 + 2.2i for the polarisation that absorbs most. The sphere's plasmon needs ε₁ near −3.5 and a small ε₂.", "From 5.62 eV to 6.02 eV, ε₁ is negative for one polarisation and positive for another, and that is the widest of several such stretches. But to count as hyperbolic it has to be larger in size than ε₂ in both, and no such range is 0.05 eV wide. Within that stretch it comes nearest at 5.84 eV, where ε is 0.29 + 3.4i across c and −0.57 + 2.8i along c.", "The remaining notes are on the crystal's structure and ground state.", "The crystal lies 34 meV per atom above another structure of this formula, a measured one (COD 1509954) in space group I4/mcm."]}, "run_times": {"this_property": ["r²SCAN single point with independent-particle optics (16 atoms, 175 k-points, 287 bands, k·p interpolation between the k-points): 4.6 min on 4 vCPUs (Intel Xeon)."]}}